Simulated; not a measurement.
{"formula": "PbPo", "space_group": "Fm-3m", "property": "infrared spectrum", "method": {"name": "r²SCAN+rVV10, from the harmonic vibrations at Γ and the Born charges, with the response to a field in r²SCAN", "program": "dft", "known_error": "In our tests of r²SCAN on 200 measured infrared and Raman lines of 41 crystals, half of the frequencies were within 1.6% and nine in ten within 7%, soft ones worst, but no intensity was compared with a measurement."}, "notes": ["By symmetry, the optical modes are T1u, seen in infrared spectra alone.", "The lines are at their harmonic, transverse frequencies. Stability away from Γ wasn't calculated. Intensities are areas, averaged over directions and for a mole of the formula as it's written. A relative one has the largest as 100. Only the main shares of the kinetic energy are given.", "The remaining notes are on the crystal's structure and ground state.", "Rough estimates, from structures that learned potentials relaxed, put some other structures of this formula higher, and DFT didn't calculate them.", "Nearly all the compounds of Po from which the hull is built are copies of like elements' compounds, so a missing competing phase is likelier than usual.", "Without spin–orbit coupling, the gap in r²SCAN+rVV10 of a compound of Pb, Bi or Po can be far wider than the real one, as it is in PbTe and Bi₂Te₃.", "With spin–orbit coupling a gap in r²SCAN+rVV10 is usually too narrow, so it needn't be nearer the real one than the gap without."], "caution": "Some of these results are doubtful; see the notes after them.", "structure": {"cell": {"a": 6.618}, "sites": [["Pb", "4a", 0, 0, 0], ["Po", "4b", 0.5, 0.5, 0.5]], "relaxed_in": "r²SCAN+rVV10", "starting_structure": "a measured one from the Crystallography Open Database"}, "values": {"infrared_active_lines": 1, "strongest_line_cm-1": 19, "its_intensity_km_per_mol": 1260, "total_intensity_km_per_mol": 1260, "highest_polar_longitudinal_frequency_cm-1": 93, "lines": [{"frequency_cm-1": 19, "symmetry": "T1u", "relative_intensity": 100, "raman_active": false, "kinetic_energy": "Pb 50%, Po 50%"}]}, "ground_state": {"method": "r²SCAN+rVV10", "program": "dft", "energy_above_hull_meV_per_atom": 0, "magnetic_order": "none"}, "notes_on_the_results": {"notes": ["The Born charges, as means over directions and each element's atoms, are 6.69 for Pb and −6.69 for Po. A flat surface's strongest phonon polariton, at which the permittivity is −1, lies at 92 cm⁻¹.", "The polar mode at 19 cm⁻¹ is so soft that a small error in the forces would move it far.", "The lowest vibration at Γ, at 19 cm⁻¹, is too near zero to tell whether the crystal would distort.", "Spin–orbit coupling closes the gap in r²SCAN+rVV10, so these values, which leave it out, may be far off."]}, "run_times": {"this_property": ["r²SCAN+rVV10 finite-difference Γ-point phonons with their ground state (2 atoms, 8×8×8 k-mesh): 15 s on 4 vCPUs (AMD EPYC 9R45).", "r²SCAN+rVV10 finite-difference Γ-point phonons with their ground state (2 atoms, 13×13×13 k-mesh): 4 s on one H100 GPU.", "r²SCAN DFPT permittivity and Born charges with their ground state (2 atoms, 8×8×8 k-mesh, 12×12×12 non-uniform k-mesh for the field's response in a reduced basis): 85 s on 4 vCPUs (Intel Xeon Platinum 8375C).", "Together these used 6.7 vCPU-minutes and 4 s of an H100."]}}